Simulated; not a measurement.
{"formula": "Zr4Bi2Sb", "space_group": "I-42d", "property": "orbital make-up of the electronic states", "method": {"name": "r²SCAN, with Löwdin's projections of the states", "program": "our DFT code", "known_error": "In our tests on 61 crystals, our DFT code and VASP agreed within 0.05 eV on a centre and 1 point on a share nine times in ten, but another choice of orbitals often changes a share by 10 to 60% of itself, and typically moves a centre by 0.1 eV, or by 0.3 for an early metal's d and 0.7 for a metal's p."}, "notes": ["Our DFT code projects the states on free atoms' orbitals, made orthogonal by Löwdin's method, and our own script averages over energy, so counts and shares are approximate.", "A shell's centre is the mean energy of the middle 80% of its filled states, over all its element's atoms, and its marks are the means around their 10% and 90% points. Its count includes its share of the bonds, so a formally empty shell has one too.", "Energies are from the Fermi level, and states are counted down to −17 eV. A shell may have gaps between its marks, so its centre is a mean and needn't be a level. Weight in a distant band can pull a mark far out, and the centre too.", "Densities of states are of both spins, and are converged to about 5%, except beside narrow peaks and in dips. Those at the Fermi level are averaged over about 0.1 eV, so beside a steep edge they take in its tail.", "The rest of the states lies in shells that aren't named, such as most elements' outer s, or in no orbital, as between the atoms. Most metals' empty p shells aren't projected on, so their neighbours' counts and shares take in part of that weight.", "These states are calculated without spin–orbit coupling, which would split Bi 6p and Sb 5p."], "structure": {"cell": {"a": 8.752, "c": 8.793}, "sites": [["Zr", "16e", 0.0778, 0.1765, 0.2892], ["Bi", "8d", 0.3805, 0.25, 0.125], ["Sb", "4a", 0, 0, 0]], "relaxed_in": "r²SCAN", "starting_structure": "a calculated one from the Alexandria database"}, "values": {"filled_shells": {"Zr 4d": {"electrons_per_atom": 3.2, "centre_eV": -2.04, "lower_mark_eV": -5.8, "upper_mark_eV": -0.4}, "Bi 6s": {"electrons_per_atom": 1.6, "centre_eV": -11.81, "lower_mark_eV": -12.3, "upper_mark_eV": -10.4}, "Bi 6p": {"electrons_per_atom": 3.6, "centre_eV": -3.47, "lower_mark_eV": -5.2, "upper_mark_eV": -1.9}, "Sb 5s": {"electrons_per_atom": 1.5, "centre_eV": -10.35, "lower_mark_eV": -10.5, "upper_mark_eV": -9.0}, "Sb 5p": {"electrons_per_atom": 3.6, "centre_eV": -3.7, "lower_mark_eV": -5.2, "upper_mark_eV": -2.2}}, "states_at_the_fermi_level_per_eV_per_atom": 0.63, "mean_states_per_eV_per_atom_in_ranges_from_the_fermi_level": {"−1.5 to 0 eV": 0.67, "−0.3 to 0 eV": 0.51, "0 to 0.3 eV": 0.84, "0 to 1.5 eV": 0.69}, "shares_at_the_fermi_level_percent": {"Zr 4d": 84, "Bi 6p": 6, "Sb 5p": 2, "Bi 6s": 1, "the rest": 7}, "states_at_the_fermi_level_per_eV_per_atom_of_its_element": {"Zr 4d": 0.92, "Bi 6s": 0.014, "Bi 6p": 0.13, "Sb 5s": 0.014, "Sb 5p": 0.11}}, "ground_state": {"method": "r²SCAN", "program": "our DFT code", "energy_above_hull_meV_per_atom": 50, "magnetic_order": "none"}, "notes_on_the_results": {"notes": ["Within 1.5 eV of the Fermi level the density of states, per eV and atom and averaged over about 0.1 eV, is highest (1.09) at −1.05 eV. It stays above half of that from −1.18 to −0.33 eV. Within 1.5 eV of the Fermi level it is lowest (0.030) at −1.40 eV."]}, "run_times": {"this_property": ["Our DFT code, r²SCAN single point with density of states (14 atoms, 6×6×6 k-mesh, 11×11×11 k-mesh for the density of states): 45 s on 16 vCPUs (AMD EPYC)."]}}